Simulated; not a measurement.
{"material": "amorphous Ge₃₇Te₆₃", "family": "selector and phase-change alloys", "design": {"base": "Ge", "second": "Te", "second_percent": 63, "third": null, "third_percent": 0, "fourth": null, "fourth_percent": 0}, "nominal_atomic_percent": {"Ge": 37.0, "Te": 63.0}, "method": "One cell of this glass, which learned potentials quenched from the melt and DFT then relaxed. One cell's values scatter about the glass's. The melts were cooled under a load, which was chosen to bring six trial glasses near their measured densities. So fast a quench leaves more disorder than a real glass has, and the composition may really crystallise or unmix. VASP then calculated the cells in r²SCAN+rVV10 at one k-point, without spin. A cell counts as relaxed if no force is over 0.15 eV/Å. A learned potential proposes how the ions follow a strain or a field, and directions in which it slides are pinned. That can leave one cell's modulus a fifth too high. The moduli are Voigt's averages, an upper bound. Neighbours are counted within 0.4 Å of the sum of their covalent radii but not across four-membered rings, and their means are over the atoms. The mean bond length averages each kind of bond's median. The formation energy is from the elements' crystals and molecules, whose runs had their own cutoff and k-meshes, with no correction. The electrons' responses are plain r²SCAN's. The spectrum is of independent electrons on a finer mesh, with the empty bands raised by HSE06's shift. Tauc's line is fitted where α is 100,000 to 400,000 per cm. The index is at 1550 nm, from that spectrum alone. The index leaves out the defects' absorption, below the Tauc gap or under 0.25 eV in r²SCAN. A nearly gapless cell's index can be a fifth from the others'.", "check_against_measurements": {"summary": "Against measurements on chalcogenide films and glasses, this method's mean error, and its root-mean-square error in a change, were: density 3% low and 4% (32 cases, and 1 with no value); Young's modulus 14% low and 20% (32 cases); index 7% high and 11% (18 cases); dielectric constant κ 4% high and 24% (8 cases, and 2 with no value); Tauc gap 22% low and 29% (27 cases). Over amorphous materials of all sorts, they were 1% high and 2% for 50 bond lengths, and 1% high and 13% for 53 coordination numbers. Between like materials the Tauc gap did no better than predicting no change. There were too few cases to judge dielectric constant κ. No formation energy or thermal conductivity was compared.", "properties": {"density": {"bar": "met", "least_change_taken_as_resolved": "10%"}, "Young's modulus": {"bar": "missed, with an error in a change of 20%, against a bar of 13% and 44% for predicting no change", "least_change_taken_as_resolved": "22%"}, "refractive index": {"bar": "missed, with an error in a change of 11%, against a bar of 3.5% and 22% for predicting no change", "least_change_taken_as_resolved": "13%"}, "mean bond length": {"bar": "missed, with an error in a change of 2.7% among films, against a bar of 2% and 22% for predicting no change", "least_change_taken_as_resolved": "4%"}, "mean coordination number": {"bar": "missed, with an error in a change of 13% (15% among films), against a bar of 10% and 69% for predicting no change", "least_change_taken_as_resolved": "17%"}}, "failed": {"Tauc gap, between like materials": "an error in a change of 29%, against a bar of 9% and 24% for predicting no change"}}, "doubts": ["Its gap in r²SCAN is under 0.25 eV on the spectrum's finer mesh, and defect levels often inflate such a cell's ε∞, which here is 15.1."], "atoms_in_the_cell": {"Ge": 37, "Te": 63}, "density_g_per_cm3": 5.32, "youngs_modulus_gpa": 19.708, "mean_coordination": 2.8, "mean_bond_length_angstrom": 2.678, "formation_energy_ev_per_atom": 0.055, "static_dielectric_constant": 24.824, "refractive_index": 4.266, "tauc_gap_ev": 0.549, "bulk_modulus_gpa": 16.699, "shear_modulus_gpa": 7.561, "electronic_dielectric_constant": 15.113, "hse06_gap_between_levels_at_gamma_ev": 0.608, "failures": [], "structure_from_the_learned_potential": {"cubic_cell_side_angstrom": 14.765, "positions_angstrom": {"Ge": [[2.123, 4.164, 8.408], [3.739, 5.621, 5.538], [9.416, 12.782, 4.023], [12.355, 8.241, 8.069], [14.496, 1.184, 9.368], [14.023, 9.482, 11.52], [7.606, 4.776, 0.86], [2.861, 6.113, 1.665], [0.414, 3.503, 4.778], [11.527, 11.25, 1.489], [14.724, 9.584, 0.435], [6.252, 14.295, 8.229], [13.782, 1.859, 1.581], [5.72, 11.1, 6.253], [2.317, 10.171, 1.044], [11.345, 4.616, 14.69], [3.879, 5.962, 9.208], [7.954, 1.859, 6.284], [2.92, 10.158, 8.74], [6.355, 12.779, 11.956], [6.866, 12.609, 4.649], [4.892, 1.322, 11.735], [6.405, 8.32, 2.934], [13.043, 11.644, 4.746], [10.119, 13.144, 7.536], [5.053, 5.112, 12.404], [6.093, 7.776, 9.387], [8.501, 11.962, 0.322], [10.682, 3.058, 3.551], [4.054, 8.561, 12.476], [7.663, 5.324, 4.965], [13.992, 11.308, 8.291], [14.459, 5.116, 3.034], [1.865, 13.941, 1.109], [11.17, 3.087, 10.827], [12.218, 6.186, 11.249], [11.259, 14.522, 9.881]], "Te": [[7.399, 11.919, 8.171], [14.129, 6.86, 9.639], [2.697, 6.157, 11.774], [13.173, 13.445, 7.001], [8.961, 9.656, 11.433], [3.01, 3.062, 4.596], [14.672, 4.659, 7.025], [5.049, 10.158, 10.216], [5.537, 8.465, 6.419], [11.534, 6.526, 5.609], [7.878, 14.185, 1.646], [2.667, 1.701, 13.162], [5.124, 5.88, 3.257], [5.923, 4.738, 6.927], [9.81, 4.404, 6.319], [12.052, 10.522, 9.813], [14.299, 9.434, 6.526], [9.133, 10.404, 2.329], [6.636, 0.313, 13.324], [0.489, 3.888, 0.893], [2.432, 7.781, 7.774], [10.582, 10.956, 5.837], [14.034, 1.246, 4.126], [10.814, 11.962, 13.802], [3.319, 2.035, 7.31], [6.476, 7.289, 12.279], [7.998, 3.107, 2.896], [5.852, 3.474, 10.579], [10.109, 1.067, 12.004], [2.964, 12.168, 14.307], [8.708, 8.619, 8.897], [11.885, 13.458, 2.821], [12.154, 2.118, 8.556], [1.155, 11.571, 10.056], [8.056, 8.083, 5.266], [8.957, 4.242, 13.511], [2.855, 10.78, 3.515], [5.574, 12.731, 2.4], [14.357, 14.651, 0.049], [1.171, 2.999, 10.546], [1.067, 7.252, 3.459], [14.487, 7.25, 14.045], [11.932, 8.083, 13.061], [13.008, 4.008, 12.565], [14.039, 11.4, 13.508], [11.806, 5.656, 2.861], [6.472, 10.937, 13.926], [3.353, 11.977, 6.9], [8.073, 1.219, 8.916], [9.019, 12.485, 11.222], [0.904, 0.283, 7.19], [3.586, 1.105, 0.973], [8.279, 7.237, 1.313], [10.036, 5.368, 10.085], [1.365, 13.142, 3.581], [11.255, 2.081, 0.902], [13.115, 9.434, 2.48], [5.78, 0.085, 5.647], [13.745, 14.16, 11.045], [4.076, 8.315, 0.625], [5.123, 4.223, 0.082], [4.081, 14.524, 9.741], [10.038, 0.318, 5.558]]}}, "structure_relaxed_by_dft": {"cubic_cell_side_angstrom": 14.96, "positions_angstrom": {"Ge": [[2.104, 4.252, 8.574], [3.643, 5.944, 5.497], [9.638, 13.096, 4.033], [12.55, 8.186, 8.4], [14.766, 1.015, 9.399], [14.203, 9.696, 11.706], [7.928, 4.878, 0.744], [2.897, 6.235, 1.629], [0.337, 3.596, 4.919], [11.668, 11.408, 1.504], [14.908, 9.84, 0.425], [6.302, 14.5, 8.296], [14.028, 1.951, 1.658], [5.779, 11.309, 6.267], [2.299, 10.414, 1.036], [11.661, 4.733, 14.852], [4.02, 6.163, 9.311], [7.954, 1.933, 6.253], [2.965, 10.304, 8.824], [6.262, 12.712, 12.291], [7.036, 12.784, 4.673], [5.123, 1.263, 11.756], [6.538, 8.341, 2.936], [13.071, 11.785, 4.861], [9.892, 13.552, 7.584], [5.062, 5.011, 12.632], [5.917, 7.98, 9.818], [8.574, 12.03, 0.394], [10.86, 3.029, 3.547], [3.483, 8.217, 12.659], [7.54, 5.352, 5.194], [14.083, 11.358, 8.347], [14.723, 5.216, 3.145], [2.043, 14.254, 1.041], [11.675, 3.101, 10.908], [12.693, 6.247, 11.464], [11.323, 14.665, 9.94]], "Te": [[7.401, 12.096, 8.294], [14.586, 7.07, 9.889], [2.54, 5.631, 12.601], [13.385, 13.551, 7.036], [9.226, 9.636, 11.631], [2.962, 3.231, 4.757], [14.764, 4.685, 7.188], [4.935, 10.376, 10.489], [5.585, 8.689, 6.456], [11.592, 6.535, 5.731], [8.057, 14.395, 1.496], [2.942, 1.658, 13.252], [5.166, 5.92, 3.222], [5.621, 5.125, 7.218], [9.801, 4.527, 6.497], [12.17, 10.609, 9.944], [14.232, 9.41, 6.626], [9.287, 10.588, 2.467], [6.947, 0.196, 13.255], [0.592, 3.968, 1.026], [2.47, 7.912, 7.883], [10.562, 11.325, 6.02], [14.151, 1.347, 4.21], [10.824, 12.01, 13.965], [3.277, 2.12, 7.376], [6.158, 7.41, 12.523], [8.236, 3.26, 2.813], [6.026, 3.515, 10.728], [10.316, 1.245, 12.0], [2.984, 12.385, 14.46], [8.497, 8.582, 9.217], [12.206, 13.604, 2.872], [12.39, 1.964, 8.597], [1.098, 11.663, 10.078], [8.062, 8.106, 5.262], [9.316, 4.547, 13.546], [2.891, 10.979, 3.505], [5.717, 13.216, 2.432], [14.709, 0.075, 0.02], [1.198, 2.822, 10.626], [1.173, 7.354, 3.463], [14.916, 7.481, 14.168], [12.29, 8.109, 13.315], [13.403, 4.048, 12.79], [14.137, 11.636, 13.696], [12.074, 5.75, 3.036], [6.536, 10.905, 14.301], [3.375, 12.095, 6.943], [8.092, 1.281, 8.927], [8.899, 12.484, 11.532], [0.922, 0.158, 7.171], [3.898, 1.139, 0.852], [8.467, 7.338, 1.279], [10.634, 5.397, 10.107], [1.417, 13.332, 3.439], [11.488, 2.164, 0.941], [13.267, 9.533, 2.415], [5.83, 0.03, 5.726], [13.864, 14.174, 11.014], [3.981, 8.503, 0.486], [5.47, 4.173, 0.097], [4.158, 14.697, 9.813], [10.14, 0.531, 5.547]]}}, "run_times": ["melt and quench on a learned NEP in LAMMPS, and an anneal on PET-MAD-S 1.6, 6 runs (100 atoms): 1,169 to 1,877 s each on 4 vCPUs (AMD EPYC).", "r²SCAN+rVV10 relaxation in VASP, 6 runs (100 atoms): 411 to 1,979 s each on 16 vCPUs (AMD EPYC, Intel Xeon).", "r²SCAN response to a field in VASP, 3 runs (100 atoms): 2,071 to 3,984 s each on 16 vCPUs (AMD EPYC, Intel Xeon).", "r²SCAN+rVV10 force constants in VASP, 3 runs (100 atoms): 583 to 818 s each on 16 vCPUs (AMD EPYC).", "r²SCAN+rVV10 elastic constants in VASP, 6 runs (100 atoms): 784 to 2,289 s each on 16 vCPUs (AMD EPYC, Intel Xeon).", "HSE06 levels in VASP, 4 runs (100 atoms): 196 to 401 s each on 16 vCPUs (AMD EPYC, Intel Xeon).", "r²SCAN optical spectrum in VASP, 4 runs (100 atoms): 448 to 882 s each on 16 vCPUs (AMD EPYC, Intel Xeon).", "r²SCAN response to a field in VASP, with no result: 59 s on 16 vCPUs (Intel Xeon)."]}